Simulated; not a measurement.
{"fragment": "Al(CH3)2Cl", "formula": "AlC2H6Cl", "covered_by": "Ni*, 21 in the cell, or 22.4 a nm²", "face": "NiAl(110)", "about": "Part of a network of reactions for the thermal atomic layer deposition of NiAl on itself. The slab was cut from the crystal at rev-vdW-DF2's lattice (a = 2.881 Å), and is 6.2 Å thick, with its lowest 50% of atoms held and Al and Ni outermost. In rev-vdW-DF2 it had the lowest surface energy of 8 endings of 5 low-index faces that aren't polar, each in its smallest cell, at chemical potentials midway between those of the film's equilibria with its two neighbouring solids. In rev-vdW-DF2's tests of this slab with Cl, CO and an adatom, a finer k-mesh than the energies' moved an energy of adsorption by up to 0.02 eV (1.2%), a wider cell (where the site was the same) by 0.01 eV (1.1%), and more held layers by 0.04 eV (2.9%), where the percentages are of those energies' mean size.", "method": "Plane-wave PAW DFT in our DFT code. rev-vdW-DF2 made the structures and vibrations, from starts that learned potentials proposed, and r²SCAN+rVV10, optB88-vdW and RPBE are single points on those structures. optB88-vdW is close kin to rev-vdW-DF2, so their agreement shows little. RPBE has no dispersion, so it binds large fragments too weakly, to the slab and to each other. A star marks what is adsorbed. Energies are electronic, with no zero-point energy unless they say so. PET-MAD ran with D3 dispersion. The slab is Al32Ni32, with its lowest 32 atoms held, in a cell of 0.94 nm² by 25 Å, with a dipole correction. Its k-mesh is 2×2 shifted for structures and 3×3 for energies, which are extrapolated from a Gaussian smearing of 0.2 eV. Each energy had a search for lower electronic states. rev-vdW-DF2's also tested for a magnet, and the other methods have spin only where it found one. In a bond or a structure the slab's atoms are marked (s) and the layer's (l), and z is from the slab's highest atom under the layer alone. Atoms count as bonded within 1.22 times the sum of their covalent radii plus 0.1 Å, and hollows of different stacking aren't told apart. Wavenumbers are with the slab held still, so by the reduced mass the stretch of a bond to one of its atoms is too low, by up to about half where that atom is much the lighter. The layer is held still too, so the stretch of a heavy atom's bond to one of its light atoms can be several times too low. The layer serves as the surface. Its atoms stay near their places in the lowest arrangement found in which all touch the slab, and none of the slab's moves by over about 1.8 Å. Each energy is taken against that layer alone. Whatever the equation names is added to the whole layer. Whether such a layer would form, or last at a process's temperature, isn't tested here.", "the_layer_alone_in_rev-vdW-DF2": {"copies_by_their_bonds": {"Ni to 1 Al and 1 Ni": 8, "Ni to 2 Al and 1 Ni": 6, "Ni to 1 Al": 4, "Ni to 2 Al and 2 Ni": 2, "Ni to 1 Ni": 1}, "contacts_of_bonding_length_between_copies": {"Ni–Ni": 63}}, "known_errors": ["Against 9 binding energies of H, O and small molecules on Ru, Rh and Ir, derived from measurements, the mean absolute error was 0.33 eV (29% of the mean size) in rev-vdW-DF2, 0.49 (43%) in r²SCAN+rVV10, 0.33 (29%) in optB88-vdW and 0.29 (25%) in RPBE. In rev-vdW-DF2, all of them were too strong. RPBE's error is mostly that of NH₃ and two alkanes, which it binds too weakly or not at all. In rev-vdW-DF2, 7 differences between them of over 0.2 eV (0.61 on average) were 25% off, and 100% had the right sign. So rev-vdW-DF2 missed our pass mark (0.2 eV and 25%, with differences under 50% off and 85% right in sign). Trends between faces are barely tested. No measured case had a halogen, a precursor or a large ligand, or was on Mo or a compound.", "In all 26 whole reactions that were checked against tabulated enthalpies (of metal halides, carbonyls and RuO₄), all four methods put the way from the gaseous precursor to the film too far uphill, by a mean 1.6 to 1.9 eV a molecule (47% to 57% of the mean size). Their spread doesn't show this error, and how it's shared among the steps is unknown.", "That check is of clean faces. Among spectators only two values were checked, water's binding among O on Ru and CO's barrier to burning among O on Rh (with 0.44 of a layer, against the measured 0.5), and the mean absolute error was 0.18 eV (20% of the mean size) in rev-vdW-DF2, 0.33 (37%) in r²SCAN+rVV10, 0.18 (21%) in optB88-vdW and 0.27 (30%) in RPBE. These are too few for a pass.", "A lower arrangement may exist. A fragment that is no step's reactant has seldom had such a start.", "Of 161 random states and tops on covered faces, a search twice as long from another seed found one lower by over 0.1 eV for 29 (18%), by 1.12 eV at most, and only a higher one for 25. It found one for 1 of the 2 that had none.", "In 14 random cases with no spin in the narrower cells, VASP's r²SCAN+rVV10 gave the saddles' heights over their two ends within 0.008 eV of this program's on average (1.0% of their mean size), and 0.04 eV at worst."], "search": "The learned potential PET-MAD relaxed 112 starts, and then 64 changes to the lowest. The starts brought the free molecule down onto the layer, and as that could bond its centre to the surface, 48 more were docked. Another learned potential relaxed the lowest again, with more starts. DFT relaxed 5 of the proposed structures.", "reaction": "Al(CH3)2Cl(g) → Al(CH3)2Cl*", "its_energy_eV": {"covered": {"rev-vdW-DF2": -2.33, "r²SCAN+rVV10": -2.69, "optB88-vdW": -2.47, "RPBE": -1.97, "range": "0.72 eV, 30% of their mean size (0.36 eV without RPBE)", "signs": "agree"}, "clean": {"rev-vdW-DF2": -1.16, "r²SCAN+rVV10": -1.28, "optB88-vdW": -1.21, "RPBE": -0.26}}, "rise_from_the_clean_face_eV": {"rev-vdW-DF2": -1.17, "r²SCAN+rVV10": -1.41, "optB88-vdW": -1.26, "RPBE": -1.71, "range": "0.54 eV, 39% of their mean size (0.24 eV without RPBE)", "signs": "agree"}, "in_rev-vdW-DF2": {"bonded": "Al to 5 Ni; C to 1 Ni (×2); Cl to 1 Ni", "bonded_on_the_clean_face": "Al to 1 Al and 1 Ni; Cl to 1 Al", "bonds_to_the_slab_Å": {"Al1–Ni(l)": [2.37, 2.44, 2.55, 2.63, 2.72], "C2–Ni(l)": [1.97], "C6–Ni(l)": [2.04], "Cl10–Ni(l)": [2.21]}, "own_bonds_Å": {"Al1–C2": 2.29, "Al1–C6": 2.13, "Al1–Cl10": 2.31}, "bader_charge_e": 0.36, "bader_charges_e": {"Al1": 2.05, "C2": -0.51, "C6": -0.65, "Cl10": -0.69}, "work_function_eV": {"the_layer_alone": 5.3, "with_it": 4.55}, "moment_of_the_cell_μB": {"the_layer_alone": 1.29, "with_it": 6.32}, "wavenumbers_cm-1": "46 74 75 99 116 182 194 201 248 267 315 332 431 444 549 600 608 658 1167 1192 1320 1364 1384 1389 2721 2896 2949 2956 2987 3020", "structure_Å": "Al1 0.00 0.00 3.73; C2 -0.47 1.76 5.11; H3 -0.13 0.94 5.76; H4 0.24 2.59 5.30; H5 -1.48 2.03 5.46; C6 -0.91 -1.55 4.88; H7 -1.63 -2.40 4.70; H8 0.02 -2.07 5.17; H9 -1.32 -0.99 5.73; Cl10 2.13 -0.21 4.61; Ni(l) 0.97 0.89 1.54; Ni(l) -0.03 -1.60 1.53; Ni(l) -0.73 2.19 3.20; Ni(l) -1.32 0.57 1.53; Ni(l) -1.80 -1.50 3.05; Ni(l) 2.80 -0.15 2.51"}, "doubts": ["Some of these results are doubtful; see the notes after them."], "notes_on_the_results": {"doubts": ["Al(CH3)2Cl* moves distant atoms of the slab or the layer by up to 0.49 Å, so its energy may include a change of the face itself.", "Al(CH3)2Cl* has a moment in r²SCAN+rVV10 that differs from rev-vdW-DF2's by over 2 μB, so that energy may include the slab's own magnetism.", "Al(CH3)2Cl* had the program's warning on its electronic state: unconfirmed state.", "The layer alone has a moment in r²SCAN+rVV10 and RPBE that differs from rev-vdW-DF2's by over 2 μB, so that energy may include the slab's own magnetism.", "The layer alone had the program's warning on its electronic state: unconfirmed state."]}, "run_times": ["a search for a fragment's layers with the learned potential PET-MAD (86 atoms): 1,406 s on 16 vCPUs (AMD EPYC).", "anneals by molecular dynamics, and relaxations with a learned potential, and not DFT (85 atoms): 86 s on one shared H100.", "relaxations with a learned potential, and not DFT, 2 runs (85 to 95 atoms): 1 to 22 s each on one shared H100.", "rev-vdW-DF2 relaxation of a slab in our DFT code, 10 runs (85 to 95 atoms): 142 to 1,633 s each on 16 vCPUs (AMD EPYC, Intel Xeon).", "rev-vdW-DF2 single point on a slab in our DFT code, with a search for lower electronic states, 5 runs (85 to 95 atoms): 169 to 958 s each on 16 vCPUs (AMD EPYC, Intel Xeon).", "a search for a fragment's poses with the learned potential PET-MAD (95 atoms): 1,203 s on 16 vCPUs (AMD EPYC).", "r²SCAN+rVV10 single point on a slab in our DFT code, with a search for lower electronic states, 2 runs (85 to 95 atoms): 679 to 1,963 s each on 16 vCPUs (AMD EPYC, Intel Xeon).", "optB88-vdW single point on a slab in our DFT code, with a search for lower electronic states, 2 runs (85 to 95 atoms): 211 to 643 s each on 16 vCPUs (AMD EPYC).", "RPBE single point on a slab in our DFT code, with a search for lower electronic states, 2 runs (85 to 95 atoms): 244 to 316 s each on 16 vCPUs (AMD EPYC, Intel Xeon).", "rev-vdW-DF2 force constants of an adsorbate by finite differences in our DFT code, 2 runs (95 atoms): 741 to 943 s each on 16 vCPUs (AMD EPYC)."]}